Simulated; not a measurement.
{"formula": "AgPdGaO4", "space_group": "Imma", "property": "spin–orbit splittings at the band edges", "method": {"name": "r²SCAN with spin–orbit coupling", "program": "dft", "known_error": "In our tests on 11 semiconductors with no atom heavier than tellurium, r²SCAN's split-off energies were typically 5% under the measured ones (in Carrier and Wei, arXiv:cond-mat/0403409), while its gaps are usually too narrow, and its spin splittings have had only one test against measurement (Sakano et al., arXiv:1205.3005)."}, "notes": ["The bands, and so the gap, were made self-consistent with spin–orbit coupling, with no atom moved.", "The crystal has an inversion, which with time reversal keeps every level twofold, so no band's spins are split.", "Coordinates of k are in the reciprocal axes of the conventional cell.", "The remaining notes are on the crystal's structure and ground state.", "r²SCAN puts Cu's and Ag's filled d levels too high, so such a compound's gap is typically 0.8 to 1.5 eV too narrow, and can close."], "structure": {"cell": {"a": 6.026, "b": 6.33, "c": 8.724}, "sites": [["Ag", "4e", 0, 0.25, 0.6406], ["Pd", "4a", 0, 0, 0], ["Ga", "4c", 0.25, 0.25, 0.25], ["O", "8h", 0, 0.0462, 0.2313], ["O", "8i", 0.2132, 0.25, 0.0183]], "relaxed_in": "r²SCAN", "starting_structure": "a calculated one from the Alexandria database"}, "values": {"r²SCAN_gap_without_the_coupling_eV": 0.4, "r²SCAN_gap_with_the_coupling_eV": 0.4, "valence_top_at": "near k = (0, 0.22, 0)", "conduction_bottom_at": "zone-boundary point k = (0, 0, 1)", "valence_spin_splitting_meV": 0, "valence_spin_splitting_coefficient_α_eV_Å": 0, "conduction_spin_splitting_meV": 0, "conduction_spin_splitting_coefficient_α_eV_Å": 0}, "ground_state": {"method": "r²SCAN", "program": "dft", "energy_above_hull_meV_per_atom": 46, "magnetic_order": "none"}, "notes_on_the_results": {"notes": ["Without the coupling, neither edge is a threefold level that lies clear of the other bands, so no split-off energy is given."]}, "run_times": {"this_property": ["r²SCAN+SOC single point with band energies (14 atoms, 108 k-points, with a search for the band edges over many further k-points): 15 s on 16 vCPUs (AMD EPYC)."]}}